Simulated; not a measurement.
{"formula": "BiGaO3", "space_group": "Pcca", "property": "refractive index and optical absorption", "method": {"name": "r²SCAN by independent particles, moved to HSE06's gap, without excitons, local fields, phonons or spin–orbit coupling", "program": "dft", "known_error": "In our tests on 54 crystals with direct gaps over 1.2 eV, it missed the refractive index measured below the gap by 3% on average, while Abbe numbers were about a quarter too high, and absorption near the edge was often only half the measured."}, "notes": ["If p, d or f levels of Bi form a band edge, spin–orbit coupling mixes them, which can brighten a weak or forbidden transition, though not one that parity forbids, and can shrink the spread between polarisations.", "The onsets share the error of HSE06's gap. In our tests on 56 compounds of Tl, Pb or Bi, HSE06 without spin–orbit coupling missed the measured gap by 0.5 eV on average, and was usually too wide.", "Coordinates of k are in the reciprocal axes of the conventional cell.", "The remaining notes are on the crystal's structure and ground state.", "The measured crystal that matches it was made under high pressure, and may be only metastable at normal pressure.", "With spin–orbit coupling a gap in r²SCAN is usually too narrow, so it needn't be nearer the real one than the gap without."], "caution": "Some of these results are doubtful; see the notes after them.", "structure": {"cell": {"a": 5.432, "b": 5.141, "c": 9.967}, "sites": [["Bi", "4d", 0.25, 0, 0.1106], ["Ga", "4e", 0.25, 0.5, 0.3574], ["O", "4c", 0, 0.3625, 0.25], ["O", "8f", 0.0972, 0.2311, 0.9479]], "relaxed_in": "r²SCAN", "starting_structure": "a measured one from the Crystallography Open Database"}, "values": {"refractive_index_at_long_wavelengths": 2.14, "electronic_permittivity": 4.59, "refractive_index_at_589_nm": 2.21, "refractive_index_at_589_nm_by_polarisation": {"along a": 2.26, "along b": 2.22, "along c": 2.16}, "birefringence_at_long_wavelengths": 0.085, "birefringence_at_589_nm": 0.099, "abbe_number": 22, "onset_of_direct_absorption_at_1_per_μm_eV": 3.68, "onset_above_band_gap_eV": 0.58, "onset_of_direct_absorption_at_10_per_μm_eV": 4.6, "direct_absorption_at_589_nm_per_μm": 0, "efficiency_of_an_ideal_solar_cell_0.5_μm_thick_by_direct_absorption_percent": 0.5}, "ground_state": {"method": "r²SCAN", "program": "dft", "energy_above_hull_meV_per_atom": 16, "magnetic_order": "none"}, "notes_on_the_results": {"notes": ["Every transition is moved up by 0.70 eV, which makes the least direct gap 3.17 eV, as in HSE06. The band gap in HSE06 is 3.11 eV, and without phonons nothing is absorbed between the two.", "The transition across r²SCAN's least direct gap, at the zone-boundary point k = (0, 0.5, 0), is forbidden or nearly so: its Kane energy 2|p|²/m is under 0.01 eV. The first transition at that point whose mean Kane energy is 1 eV or more lies 0.46 eV higher.", "Direct absorption that is under 1 per μm, but can still matter in a thick piece, begins at the least direct gap of 3.17 eV.", "Some polarisation reaches 1 per μm at 3.63 eV, and at 4.31 eV all of them do, a spread of 0.68 eV. By axis, it is first reached at 4.31 eV along a, 3.63 eV along b and 4.15 eV along c.", "Up to 10 eV, the mean ε₂, smoothed, has peaks of 7.1 at 6.5 eV and 5.7 at 7.9 eV.", "Sunlight (AM1.5G) offers 1.3 mA/cm² above the band gap of 3.11 eV, of which a film 500 nm thick on a mirror, with no reflection at its front, absorbs 0.2. With only the radiative loss of a perfect absorber with that gap, a film's efficiency would be 0.5%.", "Spin–orbit coupling, which is left out, narrows the least direct gap by 0.20 eV, and may move the onsets by as much.", "The remaining notes are on the crystal's structure and ground state.", "Only estimates put some other structures of this formula higher, so one may still be lower. They rest partly on a stored DFT result in the DFT code's r²SCAN+rVV10, shifted by a fit to the scale of the DFT code's r²SCAN, and partly on a structure that a learned potential relaxed, and DFT didn't.", "Without spin–orbit coupling, a wide gap in r²SCAN of an oxide of Bi is typically within about 10% of the measured edge of absorption."]}, "run_times": {"this_property": ["HSE06 single point with band energies (20 atoms, 54 k-points, bands at 2 k-points): 2.1 min on 16 vCPUs (Intel Xeon).", "r²SCAN single point with independent-particle optics, 2 runs (20 atoms, 64 k-points): 14 s (1 k-point for the optics, 29 empty bands) and 5.8 min (60 empty bands) on 4 vCPUs (AMD EPYC).", "Together these used 58 vCPU-minutes."]}}